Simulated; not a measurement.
{"formula": "YFeIn", "space_group": "C2/m", "property": "magnetic ordering temperature, exchange couplings and magnons", "method": {"name": "r²SCAN linear response, with a classical Monte Carlo", "program": "The DFT code and UppASD 6.0.2"}, "notes": ["These values belong to the calculated collinear order, which may well not be the real one, and another order would have others.", "The spins are turned slightly, with all the electrons free to relax, and the energy is mapped on E = −Σ J e·e over pairs of unit vectors, so a positive J favours parallel spins.", "The Curie–Weiss temperature is much rougher than an ordering temperature, and can have the wrong sign where couplings compete.", "A coupling's neighbours are the number of such pairs that an atom of its first site has, on average.", "The remaining notes are on the crystal's structure and ground state.", "r²SCAN puts the magnetic metals Cr, Fe and Co too low in energy beside many of their compounds, so one that has been made can seem unstable, most of all where that element is among its competing phases.", "r²SCAN can give a metal moments that are too large, or that the real one lacks, and can choose the wrong order."], "caution": "Some of these results are doubtful; see the notes after them.", "values": {"neel_temperature_K": 567, "mean_field_temperature_K": 942, "curie_weiss_temperature_K": 808, "model_keeps_the_order": true, "magnon_bandwidth_meV": 385, "fastest_magnon_speed_km_per_s": 29, "mean_spins_with_what_they_induce_μB": {"Fe": 2.04}, "chief_couplings": [{"pair": "Fe–Fe", "distance_Å": 2.35, "neighbours": 2, "spins": "parallel", "J_meV": 71.4}, {"pair": "Fe–Fe", "distance_Å": 3.75, "neighbours": 2, "spins": "parallel", "J_meV": 19.3}, {"pair": "Fe–Fe", "distance_Å": 5.81, "neighbours": 2, "spins": "parallel", "J_meV": 12.1}, {"pair": "Fe–Fe", "distance_Å": 6.44, "neighbours": 1, "spins": "opposed", "J_meV": -6.6}, {"pair": "Fe–Fe", "distance_Å": 6.52, "neighbours": 4, "spins": "parallel", "J_meV": 5.0}, {"pair": "Fe–Fe", "distance_Å": 6.91, "neighbours": 4, "spins": "opposed", "J_meV": -2.0}, {"pair": "Fe–Fe", "distance_Å": 7.58, "neighbours": 2, "spins": "opposed", "J_meV": -3.9}]}, "structure": {"cell": {"a": 13.311, "b": 3.754, "c": 5.325, "beta": 100.41}, "sites": [["Y", "4i", 0.1279, 0, 0.3158], ["Fe", "4i", 0.227, 0, 0.8689], ["In", "4i", 0.4215, 0, 0.1993]], "relaxed_in": "r²SCAN", "starting_structure": "a calculated one from the Alexandria database"}, "ground_state": {"method": "r²SCAN", "program": "dft", "energy_above_hull_meV_per_atom": 235, "magnetic_order": "antiferromagnetic"}, "notes_on_the_results": {"notes": ["In this calculation it is a metal. The moment on Y (0.19 μB) counts as induced, and not as a spin. Induced moments are by Hirshfeld's partitioning.", "All of one atom's couplings add up to: Fe +244 meV. In such a sum each counts as positive where it favours this order. The model fades them out between 12 and 24 Å, and each sum is of the faded ones, though the chief couplings are given whole. In the model, parallel spins lie 17 meV per spin above this order, with the structure held.", "In the model this order is stable against every small turn, so no spiral, canting or other order lies lower.", "The magnons are from linear spin-wave theory without anisotropy. The long waves' speed in the slowest direction couldn't be settled. The higher magnons would be broadened by the electrons' spin flips.", "The response is on a k-mesh of 400 points, with a smearing of 0.1 eV.", "A metal's distant couplings converge slowly. In our test on 142 metals of up to 16 atoms, by the force theorem, a k-mesh 1.5 times as fine, with the couplings faded out by 36 Å, changed the mean-field temperature by a median 1%. It changed those stiffnesses and magnon speeds that we would give as values by a median 3%, and one in ten by over 14%, and it reversed the order's stability against small turns in 9 of the metals."]}, "run_times": {"this_property": ["r²SCAN single point (12 atoms, 60 k-points, spin-polarised, light settings): 20 s on 4 vCPUs (Intel Xeon).", "r²SCAN single point with exchange couplings (12 atoms, 400 k-points, spin-polarised): 6.6 min on 16 vCPUs (Intel Xeon).", "UppASD, classical Heisenberg Monte Carlo temperature scan with the model's ground state and spin waves (4 spins and 1,776 couplings per cell, supercells of some thousands of spins): 7.4 min on 2 vCPUs (AMD EPYC).", "Together these used 2.0 vCPU-hours."]}}